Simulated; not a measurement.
{"formula": "Cu3VTe3S", "space_group": "R3m", "property": "point defect", "of": {"defect": "Mg on Cu's site"}, "method": {"name": "HSE06 supercell at one k-point, with the atoms held where r²SCAN left them after a search in PBEsol, and corrected for its size", "program": "VASP 6.6.1, with our DFT code for the band gap and the permittivities, and pydefect 0.10.1 for the correction"}, "notes": ["Charges from +1 to −1 were calculated, in a supercell of 48 atoms whose images lie 9.9 Å apart. There, at one mean-value k-point, away from Γ, VASP relaxed ten defect structures with PBEsol, and then, with r²SCAN, the best at each charge that the defect held. A relaxation stops, often at its first step in the second functional, once it is predicted to gain under 4 meV more in the first or 8 meV in the second, and that gain is counted. One that runs out of steps may have up to 50 meV left. The size correction (after Kumagai and Oba) uses a static permittivity of 9.6 to 10.3 by axis.", "The remaining notes are on the crystal's structure and ground state.", "r²SCAN puts Cu's and Ag's filled d levels too high, so such a compound's gap is typically 0.6 to 1.1 eV too narrow, and can close."], "caution": "Some of these results are doubtful; see the notes after them.", "values": {"stable_charges": null, "transition_levels": null}, "structure": {"cell": {"a": 8.055, "c": 10.308}, "sites": [["Cu", "9b", 0.1599, 0.8401, 0], ["V", "3a", 0, 0, 0.1677], ["Te", "9b", 0.1727, 0.8273, 0.2496], ["S", "3a", 0, 0, 0.9538]], "relaxed_in": "r²SCAN", "starting_structure": "a calculated one, made by putting other elements into a structure from the Materials Project or the Crystallography Open Database and relaxing it with the learned potential PET-OMat"}, "ground_state": {"method": "r²SCAN", "program": "our DFT code", "energy_above_hull_meV_per_atom": 3, "magnetic_order": "none"}, "notes_on_the_results": {"notes": ["VASP then ran HSE06 on four of the defect's structures and on the perfect cell, with the atoms held. Those are the states that were stable in r²SCAN or might become so, and the hybrid hasn't tested any other charge. The valence-band top is the perfect cell's highest level, moved by r²SCAN's step from its k-point to the true top, and the gap of 1.0 eV is HSE06's by our DFT code. These values leave out spin–orbit coupling, which narrows the ground state's gap by 0.04 eV.", "Its levels in HSE06 aren't settled, since not every run finished soundly.", "Counting from the valence-band top, the study from r²SCAN's energies, in the same gap, has (+1/0) at 0.29 eV.", "These further numbers aren't settled. By HSE06's own states, at +1 and 0, (+1/0) lies 0.05 eV inside the valence band, and the charge is 0 throughout the gap."], "on_the_method": {"known_error": "Twenty donors' levels were 0.13 eV from measured ones on average, but the eight deeper than 0.1 eV were 0.3 off and the worst 1.2."}}, "run_times": {"this_property": ["Our DFT code, HSE06 single point with band energies (8 atoms, 108 k-points, bands at 5 k-points): 1.9 min on 16 vCPUs (Intel Xeon).", "Our DFT code, HSE06 single point (8 atoms, 108 k-points): 52 s on 16 vCPUs (Intel Xeon).", "Our DFT code, r²SCAN single point with band energies (8 atoms, 108 k-points, bands at 4 k-points): 13 s on 4 vCPUs (Intel Xeon).", "Our DFT code, r²SCAN DFPT Γ-point phonons, permittivity and Born charges with their ground state (8 atoms, 112 k-points, 250-point k-mesh for the density and further k-points of its own for the field's response): 66 s on 16 vCPUs (AMD EPYC).", "pydefect, finite-size charge corrections, 15 runs: 2 to 4 s each on 4 vCPUs, summing to 43 s.", "Its runs, timed or not, include those on the perfect crystal, and the semilocal search for the defect's structures."]}}